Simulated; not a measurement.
{"material": "P6₃/mmc RhTe(10-10) on R-3c InF₃(01-12)", "family": "metals on semiconductors and insulators", "design": {"substrate": "InF3", "film": "RhTe", "fit": 1}, "method": "One abrupt interface between two stoichiometric slabs in vacuum, at 0 K, with the film strained to the substrate. Indices are on the axes of each space group's standard setting. Each crystal was relaxed beforehand in r²SCAN+rVV10 in VASP. The learned potential PET-MAD ranked its faces and endings, and with D3 chose the arrangement, and but for magnetic metals and some other magnets set the film's thinning and inner displacements and each slab's far face, which DFT holds as they are. r²SCAN+rVV10 in our DFT code (PAW, 480 eV, dipole correction) relaxed up to 6 Å on each side of the interface, and the same atoms of each slab alone, for up to three pairs of endings. The values are those of the pair with the highest work of separation less the cost of its two cuts, which is the potential's less what the bare slabs gain in DFT. Band edges are those of the unstrained bulk crystals in HSE06, plus any spin–orbit shift from r²SCAN in VASP, lined up by the atoms' potentials in each slab's middle, and followed to the interface along any field there.", "check_against_measurements": {"summary": "The barriers were compared with published measurements on 249 pairs, whatever face was measured and with a pair's two barriers related by its measured gap, and were 0.45 eV off for electrons and 0.53 for holes (root mean square), with the largest misses on wide gaps. Their differences between two substrates under one metal beat predicting none, though for electrons only narrowly without the gaps of over 5 eV, but those between two metals on one substrate didn't: they were 0.44 eV off against 0.38, though 70% of those measured at 0.2 eV or more had the right sign. The works were compared with those of 62 pairs, mostly from liquid drops on ceramics or glass and then raised by 28% (the median by which the solid metals' calculated surface energies exceed their liquids' measured surface tensions), and were 0.76 J/m² too high on average, most of all on nitrides, SiC and diamond, and their differences were worse than predicting none (1.04 against 0.54 J/m²). The dipole is unchecked. Where two metals' barriers were calculated to differ by 0.65 eV or more, the measured difference was typically a third of that, so a ranking of metals is the calculation's, and may not hold in real contacts. The 25 electron barriers that were calculated at 0.6 eV or less, with 1.5 eV or more for holes, were 0.5 eV too low on average. About a fifth of the library was added after this comparison: most of its magnets, ordered alloys and semimetals, every crystal of over 24 atoms, and those with Pr, Nd or a noble gas. Eleven electron barriers with those metals, seven of them Cr's, were then 0.77 eV off, or 0.43 without Cr on BN, which was 2.2 eV too low. Three more were stopped unfinished.", "properties": {"electron barrier": {"bar": "missed, with an error in a change of substrate of 0.63 eV, against a bar of 0.40 and 1.31 for predicting no change", "least_change_taken_as_resolved": "0.65 eV"}, "hole barrier": {"bar": "missed, with an error in a change of substrate of 0.80 eV, against a bar of 0.40 and 1.71 for predicting no change", "least_change_taken_as_resolved": "0.8 eV"}}, "failed": {"a barrier's change between two metals on one substrate": "an error of 0.44 eV, against a bar of 0.40 and 0.38 for predicting no change", "work of separation": "an error in a change of 1.04 J/m², against a bar of 0.45 and 0.54 for predicting no change"}}, "known_limit": "Against measurements of liquid metals on crystals with a gap, this method's works of separation did worse than predicting no change. They are those of ideal, clean faces, and can be many times the measured ones, above all on diamond, SiC and nitrides. Our DFT code often warns that a k-mesh, which is shifted off Γ, lacks the crystal's symmetry. For 107 bulk crystals with that warning, the HSE06 gaps were within 0.1 eV of VASP's. Its effect on the slabs is untested.", "warnings": ["Nothing tests how far the two crystals would react in time, or whether this interface could be grown. Other faces, endings or oxygen contents can give very different values."], "caution": "Some of these results are doubtful; see the notes after them.", "substrate": {"formula": "InF3", "space_group": "R-3c", "lattice_lengths_A": [5.083, 5.083, 14.821], "face": "(01-12)", "cells_in_the_ending": 1, "outer_planes_before_relaxing": "F, F₂ at 1.3 Å, In₂ at 1.9 Å, F₂ at 2.5 Å (the cut goes through a plane of F₂, and leaves it partly filled, with F)", "on_the_relaxed_bare_face": "each element's outermost atom lies at a depth of 0.0 Å for F and 1.3 Å for In", "hse06_gap_eV": 6.44, "r2scan_rvv10_gap_without_spin_orbit_coupling_eV": 5.04, "spin_orbit_coupling_included": true, "bare_ionisation_energy_eV": 10.73, "bare_electron_affinity_eV": 4.29}, "film": {"formula": "RhTe", "space_group": "P6_3/mmc", "lattice_lengths_A": [4.006, 4.006, 5.693], "face": "(10-10)", "cells_in_the_ending": 1, "outer_planes_before_relaxing": "Te, Rh₂ at 1.2 Å, Te at 2.3 Å", "on_the_relaxed_bare_face": "each element's outermost atom lies at a depth of 0.0 Å for Te and 1.3 Å for Rh", "note": "The lattice lengths are the unstrained crystal's, and the bare levels the strained film's.", "bare_work_function_eV": 4.8}, "fit": "4 cells of RhTe(10-10) on 3 of InF₃(01-12), with [0001] along [01-1-1], in 87.6 Å² and 184 atoms; the film is strained by +0.9% and −4.8% in the plane and +2.7% along its normal", "values": {"electron_barrier_eV": 1.02, "hole_barrier_eV": 5.41, "work_of_separation_J_per_m2": 0.34, "shortest_distance_across_A": 2.5, "interface_dipole_eV": -0.52}, "standard_errors": {}, "definitions": {"electron_barrier_eV": "The substrate's conduction edge less the Fermi level.", "hole_barrier_eV": "The Fermi level less the substrate's valence edge.", "work_of_separation_J_per_m2": "The energy to part the interface into two relaxed slabs, with the film still strained.", "shortest_distance_across_A": "The shortest distance between an atom of the substrate and one of the film.", "interface_dipole_eV": "How far joining raises the film's levels against the substrate's, from where a common vacuum level puts them."}, "search": ["the learned potential PET-MAD, with D3's dispersion, relaxed 32 placings, and has a work of separation of 0.41 J/m² for this one", "InF₃ ends, before relaxing and in one cell of its face, in F, F₂ at 1.3 Å, In₂ at 1.9 Å, F₂ at 2.5 Å (the cut goes through a plane of F₂, and leaves it partly filled, with F)", "RhTe ends, before relaxing and in one cell of its face, in Te, Rh₂ at 1.2 Å, Te at 2.3 Å"], "other_endings": [], "bonding": "shortest distance across 2.50 Å (Rh–F, the film's atom first); contacts within 1.17 times their covalent radii and 0.7 Å of both atoms' shortest: Te–In 3.4 per nm² at 2.93–3.15 Å", "structure": {"cell_A": [[0.0, 5.746, 0.0], [-15.248, 0.0, 0.0], [0.0, 0.0, 46.08]], "symbols": "F F F In In F F F F F F In In F F F F F F In In F F F F F F In In F F F F F F In In F F F F F F In In F F F F F F In In F F F F F F In In F F F F F F In In F F F F F F In In F F F F F F In In F F F F F F In In F F F F F F In In F F F F F F In In F F F F F F In In F F F Te Rh Rh Te Te Rh Rh Te Te Rh Rh Te Te Rh Rh Te Te Rh Rh Te Te Rh Rh Te Te Rh Rh Te Te Rh Rh Te Te Rh Rh Te Te Rh Rh Te Te Rh Rh Te Te Rh Rh Te Te Rh Rh Te Te Rh Rh Te Te Rh Rh Te Te Rh Rh Te", "substrate_atoms": 120, "positions_from_the_learned_potential_A": [[-8.52, 5.46, 6.55], [-5.9, 0.68, 7.81], [-6.62, 3.51, 7.72], [-7.62, 5.3, 8.27], [-10.2, 2.41, 8.52], [-9.24, 4.13, 9.0], [-8.46, 1.41, 8.93], [-5.97, 2.15, 10.37], [-6.92, 5.04, 10.24], [-8.51, 2.97, 11.6], [-9.29, 0.09, 11.6], [-10.17, 1.88, 12.2], [-7.62, 4.75, 12.2], [-6.76, 0.8, 12.8], [-5.95, 3.67, 12.8], [-8.43, 4.44, 14.1], [-9.36, 1.56, 14.1], [-5.95, 5.2, 15.39], [-6.76, 2.33, 15.39], [-7.62, 4.12, 15.99], [-10.17, 1.25, 15.99], [-9.3, 3.04, 16.59], [-8.49, 0.17, 16.59], [-5.89, 0.94, 17.88], [-6.82, 3.81, 17.88], [-8.49, 1.71, 19.17], [-9.3, 4.58, 19.17], [-10.17, 0.62, 19.72], [-7.62, 3.5, 19.75], [-6.7, 5.25, 20.43], [-5.98, 2.38, 20.42], [-8.45, 3.24, 21.66], [-9.36, 0.38, 21.64], [-6.04, 3.98, 23.03], [-6.91, 1.1, 23.0], [-7.76, 2.93, 23.57], [-10.21, 0.06, 23.47], [-9.48, 1.89, 24.12], [-8.52, 4.8, 24.13], [-7.17, 2.74, 25.49], [-3.43, 5.46, 6.55], [-0.82, 0.68, 7.81], [-1.53, 3.51, 7.72], [-2.54, 5.3, 8.27], [-5.11, 2.41, 8.52], [-4.16, 4.13, 9.0], [-3.38, 1.41, 8.93], [-0.89, 2.15, 10.37], [-1.83, 5.04, 10.24], [-3.43, 2.97, 11.6], [-4.21, 0.09, 11.6], [-5.08, 1.88, 12.2], [-2.54, 4.75, 12.2], [-1.67, 0.8, 12.8], [-0.87, 3.67, 12.8], [-3.35, 4.44, 14.1], [-4.28, 1.56, 14.1], [-0.87, 5.2, 15.39], [-1.67, 2.33, 15.39], [-2.54, 4.12, 15.99], [-5.08, 1.25, 15.99], [-4.21, 3.04, 16.59], [-3.41, 0.17, 16.59], [-0.81, 0.94, 17.88], [-1.74, 3.81, 17.88], [-3.41, 1.71, 19.17], [-4.21, 4.58, 19.17], [-5.09, 0.62, 19.72], [-2.53, 3.49, 19.76], [-1.63, 5.25, 20.43], [-0.9, 2.37, 20.43], [-3.23, 3.17, 21.75], [-4.28, 0.36, 21.65], [-0.89, 4.06, 23.24], [-1.74, 1.0, 23.35], [-2.58, 2.89, 23.68], [-5.22, 0.06, 23.43], [-4.32, 1.76, 24.19], [-3.67, 4.62, 24.14], [-1.92, 2.88, 25.61], [-13.6, 5.46, 6.55], [-10.98, 0.68, 7.81], [-11.7, 3.51, 7.72], [-12.71, 5.3, 8.27], [-0.03, 2.41, 8.52], [-14.32, 4.13, 9.0], [-13.54, 1.41, 8.93], [-11.05, 2.15, 10.37], [-12.0, 5.04, 10.24], [-13.6, 2.97, 11.6], [-14.38, 0.09, 11.6], [-15.25, 1.88, 12.2], [-12.71, 4.75, 12.2], [-11.84, 0.8, 12.8], [-11.03, 3.67, 12.8], [-13.51, 4.44, 14.1], [-14.44, 1.56, 14.1], [-11.03, 5.2, 15.39], [-11.84, 2.33, 15.39], [-12.71, 4.12, 15.99], [-15.25, 1.25, 15.99], [-14.38, 3.04, 16.59], [-13.57, 0.17, 16.59], [-10.97, 0.94, 17.88], [-11.9, 3.81, 17.88], [-13.57, 1.71, 19.17], [-14.38, 4.58, 19.17], [-0.01, 0.62, 19.72], [-12.7, 3.5, 19.74], [-11.79, 5.25, 20.43], [-11.07, 2.37, 20.42], [-13.47, 3.23, 21.68], [-14.45, 0.37, 21.64], [-10.96, 3.94, 23.06], [-11.94, 1.06, 23.02], [-12.69, 2.91, 23.56], [-15.15, 0.08, 23.52], [-14.48, 1.96, 24.07], [-13.4, 4.81, 24.01], [-12.22, 2.75, 25.56], [-12.53, 2.84, 39.53], [-14.44, 1.46, 38.2], [-14.43, 4.21, 38.21], [-1.09, 5.71, 37.16], [-14.43, 2.84, 35.97], [-1.09, 1.4, 34.79], [-1.09, 4.28, 34.79], [-14.43, 5.71, 33.54], [-12.53, 2.84, 32.46], [-14.41, 1.4, 31.19], [-14.4, 4.28, 31.2], [-1.08, 5.68, 30.06], [-14.4, 2.86, 28.88], [-12.52, 1.37, 27.69], [-12.53, 4.31, 27.71], [-14.56, 5.71, 26.56], [-1.09, 2.84, 39.53], [-3.0, 1.46, 38.2], [-3.0, 4.21, 38.21], [-4.91, 5.71, 37.16], [-3.0, 2.84, 35.97], [-4.9, 1.4, 34.79], [-4.9, 4.28, 34.79], [-3.0, 5.71, 33.54], [-1.09, 2.84, 32.46], [-3.0, 1.39, 31.24], [-3.01, 4.27, 31.24], [-4.92, 5.71, 30.08], [-3.02, 2.82, 28.95], [-1.1, 1.36, 27.89], [-1.16, 4.31, 27.84], [-3.02, 0.05, 26.64], [-4.9, 2.84, 39.53], [-6.81, 1.46, 38.2], [-6.81, 4.21, 38.21], [-8.72, 5.71, 37.16], [-6.81, 2.84, 35.97], [-8.72, 1.4, 34.79], [-8.72, 4.28, 34.79], [-6.81, 5.71, 33.54], [-4.9, 2.84, 32.46], [-6.83, 1.41, 31.21], [-6.84, 4.28, 31.21], [-8.72, 5.73, 29.96], [-6.84, 2.87, 28.87], [-4.94, 1.36, 27.87], [-4.88, 4.34, 27.86], [-6.68, 5.69, 26.47], [-8.72, 2.84, 39.53], [-10.63, 1.46, 38.2], [-10.62, 4.21, 38.21], [-12.53, 5.71, 37.16], [-10.62, 2.84, 35.97], [-12.53, 1.4, 34.79], [-12.53, 4.28, 34.79], [-10.62, 5.71, 33.54], [-8.72, 2.84, 32.46], [-10.62, 1.41, 31.17], [-10.62, 4.28, 31.17], [-12.51, 5.73, 29.93], [-10.6, 2.83, 28.81], [-8.67, 1.35, 27.7], [-8.69, 4.33, 27.73], [-10.6, 5.69, 26.47]], "relaxed_positions_A": [[-8.52, 5.46, 6.55], [-5.9, 0.68, 7.81], [-6.62, 3.51, 7.72], [-7.62, 5.3, 8.27], [-10.2, 2.41, 8.52], [-9.24, 4.13, 9.0], [-8.46, 1.41, 8.93], [-5.97, 2.15, 10.37], [-6.92, 5.04, 10.24], [-8.51, 2.97, 11.6], [-9.29, 0.09, 11.6], [-10.17, 1.88, 12.2], [-7.62, 4.75, 12.2], [-6.76, 0.8, 12.8], [-5.95, 3.67, 12.8], [-8.43, 4.44, 14.1], [-9.36, 1.56, 14.1], [-5.95, 5.2, 15.39], [-6.76, 2.33, 15.39], [-7.62, 4.12, 15.99], [-10.17, 1.25, 15.99], [-9.3, 3.04, 16.59], [-8.49, 0.17, 16.59], [-5.89, 0.94, 17.88], [-6.82, 3.81, 17.88], [-8.49, 1.71, 19.17], [-9.3, 4.58, 19.17], [-10.16, 0.62, 19.76], [-7.62, 3.5, 19.77], [-6.77, 5.3, 20.33], [-5.95, 2.43, 20.35], [-8.47, 3.22, 21.63], [-9.43, 0.36, 21.68], [-6.07, 4.03, 22.88], [-6.89, 1.15, 22.89], [-7.72, 2.94, 23.54], [-10.24, 0.07, 23.56], [-9.44, 1.92, 24.12], [-8.48, 4.83, 24.06], [-6.99, 2.76, 25.4], [-3.43, 5.46, 6.55], [-0.82, 0.68, 7.81], [-1.53, 3.51, 7.72], [-2.54, 5.3, 8.27], [-5.11, 2.41, 8.52], [-4.16, 4.13, 9.0], [-3.38, 1.41, 8.93], [-0.89, 2.15, 10.37], [-1.83, 5.04, 10.24], [-3.43, 2.97, 11.6], [-4.21, 0.09, 11.6], [-5.08, 1.88, 12.2], [-2.54, 4.75, 12.2], [-1.67, 0.8, 12.8], [-0.87, 3.67, 12.8], [-3.35, 4.44, 14.1], [-4.28, 1.56, 14.1], [-0.87, 5.2, 15.39], [-1.67, 2.33, 15.39], [-2.54, 4.12, 15.99], [-5.08, 1.25, 15.99], [-4.21, 3.04, 16.59], [-3.41, 0.17, 16.59], [-0.81, 0.94, 17.88], [-1.74, 3.81, 17.88], [-3.41, 1.71, 19.17], [-4.21, 4.58, 19.17], [-5.08, 0.62, 19.77], [-2.54, 3.49, 19.78], [-1.68, 5.29, 20.36], [-0.86, 2.41, 20.36], [-3.22, 3.13, 21.72], [-4.39, 0.34, 21.7], [-0.92, 4.09, 23.16], [-1.72, 1.03, 23.24], [-2.56, 2.89, 23.68], [-5.29, 0.06, 23.57], [-4.3, 1.79, 24.17], [-3.68, 4.61, 24.07], [-1.81, 2.85, 25.58], [-13.6, 5.46, 6.55], [-10.98, 0.68, 7.81], [-11.7, 3.51, 7.72], [-12.71, 5.3, 8.27], [-0.03, 2.41, 8.52], [-14.32, 4.13, 9.0], [-13.54, 1.41, 8.93], [-11.05, 2.15, 10.37], [-12.0, 5.04, 10.24], [-13.6, 2.97, 11.6], [-14.38, 0.09, 11.6], [-15.25, 1.88, 12.2], [-12.71, 4.75, 12.2], [-11.84, 0.8, 12.8], [-11.03, 3.67, 12.8], [-13.51, 4.44, 14.1], [-14.44, 1.56, 14.1], [-11.03, 5.2, 15.39], [-11.84, 2.33, 15.39], [-12.71, 4.12, 15.99], [-15.25, 1.25, 15.99], [-14.38, 3.04, 16.59], [-13.57, 0.17, 16.59], [-10.97, 0.94, 17.88], [-11.9, 3.81, 17.88], [-13.57, 1.71, 19.17], [-14.38, 4.58, 19.17], [-0.0, 0.62, 19.76], [-12.71, 3.5, 19.77], [-11.83, 5.29, 20.36], [-11.04, 2.41, 20.35], [-13.46, 3.22, 21.67], [-14.53, 0.34, 21.68], [-10.95, 3.96, 23.0], [-11.9, 1.13, 22.94], [-12.67, 2.93, 23.58], [-15.17, 0.09, 23.63], [-14.48, 2.02, 24.02], [-13.33, 4.87, 23.94], [-12.21, 2.71, 25.56], [-12.51, 2.84, 39.46], [-14.42, 1.47, 38.14], [-14.42, 4.22, 38.14], [-1.08, 5.72, 37.09], [-14.42, 2.85, 35.9], [-1.08, 1.41, 34.72], [-1.08, 4.29, 34.72], [-14.42, 5.72, 33.47], [-12.51, 2.85, 32.39], [-14.4, 1.4, 31.14], [-14.39, 4.3, 31.14], [-1.07, 5.7, 29.99], [-14.38, 2.84, 28.83], [-12.49, 1.38, 27.66], [-12.51, 4.3, 27.72], [-14.55, 5.7, 26.54], [-1.08, 2.84, 39.46], [-2.99, 1.47, 38.14], [-2.98, 4.22, 38.14], [-4.89, 5.72, 37.09], [-2.98, 2.85, 35.9], [-4.89, 1.41, 34.72], [-4.89, 4.29, 34.72], [-2.98, 5.72, 33.47], [-1.08, 2.85, 32.39], [-2.98, 1.39, 31.18], [-2.99, 4.29, 31.18], [-4.9, 5.71, 30.0], [-3.01, 2.83, 28.89], [-1.11, 1.39, 27.84], [-1.14, 4.29, 27.81], [-2.99, 0.01, 26.61], [-4.89, 2.84, 39.46], [-6.8, 1.47, 38.14], [-6.79, 4.22, 38.14], [-8.7, 5.72, 37.09], [-6.8, 2.85, 35.9], [-8.7, 1.41, 34.72], [-8.7, 4.29, 34.72], [-6.8, 5.72, 33.47], [-4.89, 2.85, 32.39], [-6.82, 1.4, 31.15], [-6.82, 4.29, 31.15], [-8.71, 5.72, 29.92], [-6.83, 2.84, 28.8], [-4.9, 1.38, 27.8], [-4.87, 4.31, 27.8], [-6.65, 5.69, 26.4], [-8.7, 2.84, 39.46], [-10.61, 1.47, 38.14], [-10.61, 4.22, 38.14], [-12.52, 5.72, 37.09], [-10.61, 2.85, 35.9], [-12.51, 1.41, 34.72], [-12.51, 4.29, 34.72], [-10.61, 5.72, 33.47], [-8.7, 2.85, 32.39], [-10.6, 1.42, 31.12], [-10.61, 4.3, 31.12], [-12.5, 5.75, 29.89], [-10.58, 2.84, 28.76], [-8.68, 1.36, 27.68], [-8.67, 4.3, 27.7], [-10.59, 5.66, 26.46]], "largest_force_eV_per_A": 0.055}, "notes_on_the_results": {"warnings": ["InF₃'s bare levels, and so the dipole, are those of its partly filled plane, and may be far from a real surface's. So may the line-up, where the crystals hardly bond.", "Alone, the slab of InF₃ has rearranged, moving an atom of F by 2.1 Å. Its bare levels are that slab's, and the work is measured against it.", "The calculated cell of InF₃ differs in shape from its measured one by over 5%, so the fit and the strains may not be the real crystal's."]}, "run_times": ["structure search with the learned potential PET-MAD and D3 (184 atoms): 366 s on 16 vCPUs (AMD EPYC).", "r²SCAN+rVV10 potentials and edges of a bulk crystal in our DFT code (8 atoms): 10 s on 16 vCPUs (AMD EPYC).", "HSE06 band edges of a bulk crystal in our DFT code (8 atoms): 8 s on 16 vCPUs (Intel Xeon).", "r²SCAN+rVV10 relaxation of a slab in our DFT code, 3 runs (64 to 184 atoms): 87 to 1,782 s each on 16 vCPUs (AMD EPYC, Intel Xeon).", "r²SCAN+rVV10 single point of a slab in our DFT code, 3 runs (64 to 184 atoms): 86 to 617 s each on 16 vCPUs (AMD EPYC, Intel Xeon)."]}